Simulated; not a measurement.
{"formula": "CaGa2O4", "space_group": "Pbcm", "property": "refractive index and optical absorption", "method": {"name": "r²SCAN by independent particles, moved to HSE06's gap, without excitons, local fields, phonons or spin–orbit coupling", "program": "dft", "known_error": "In our tests on 54 crystals with direct gaps over 1.2 eV, it missed the refractive index measured below the gap by 3% on average, while Abbe numbers were about a quarter too high, and absorption near the edge was often only half the measured."}, "notes": ["The remaining notes are on the crystal's structure and ground state.", "The gap in r²SCAN is typically 20 to 30% too narrow, by our tests."], "structure": {"cell": {"a": 3.399, "b": 10.485, "c": 9.242}, "sites": [["Ca", "4d", 0.1665, 0.1495, 0.25], ["Ga", "8e", 0.48, 0.6135, 0.5722], ["O", "4c", 0.2242, 0.25, 0], ["O", "4d", 0.3057, 0.8253, 0.25], ["O", "8e", 0.2948, 0.5476, 0.1039]], "relaxed_in": "r²SCAN", "starting_structure": "a calculated one from the Alexandria database"}, "values": {"refractive_index_at_long_wavelengths": 1.86, "electronic_permittivity": 3.46, "refractive_index_at_589_nm": 1.89, "refractive_index_at_589_nm_by_polarisation": {"along a": 1.85, "along b": 1.9, "along c": 1.92}, "birefringence_at_long_wavelengths": 0.066, "birefringence_at_589_nm": 0.067, "abbe_number": 38, "onset_of_direct_absorption_at_1_per_μm_eV": 4.33, "onset_above_band_gap_eV": 0.06, "onset_of_direct_absorption_at_10_per_μm_eV": 5.19, "direct_absorption_at_589_nm_per_μm": 0, "efficiency_of_an_ideal_solar_cell_0.5_μm_thick_by_direct_absorption_percent": 0.0}, "measured": ["Measured on Ca(GaO2)2 (phase not stated): refractive index 1.778 (at 589 nm, greatest principal value).", "Measured on Ca(GaO2)2 (phase not stated): refractive index 1.751 (at 589 nm, least principal value)."], "ground_state": {"method": "r²SCAN", "program": "dft", "energy_above_hull_meV_per_atom": 77, "magnetic_order": "none"}, "notes_on_the_results": {"notes": ["Every transition is moved up by 1.05 eV, which makes the least direct gap 4.27 eV, as in HSE06. That is also its band gap.", "The transition across r²SCAN's least direct gap, at Γ, is allowed: its Kane energy 2|p|²/m is 1.44 eV, as a mean over polarisations (0.00 along a, 0.00 along b and 4.3 along c). Another strong transition lies only 0.06 eV higher, and isn't counted.", "Some polarisation reaches 1 per μm at 4.29 eV, and at 4.72 eV all of them do, a spread of 0.43 eV. By axis, it is first reached at 4.34 eV along a, 4.72 eV along b and 4.29 eV along c.", "The onsets share the error of HSE06's gap. In our tests on crystals other than halides to which it gave 4 to 6 eV, HSE06 missed 14 measured band gaps by 0.4 eV on average, nearly always too narrow, and 28 edges of absorption by as much, either way.", "The remaining notes are on the crystal's structure and ground state.", "The crystal lies 77 meV per atom above another structure of this formula, a measured one (COD 2002270) in space group Pna2_1."]}, "run_times": {"this_property": ["HSE06 single point with band energies (28 atoms, 24 k-points, bands at 4 k-points): 27 s on 16 vCPUs (AMD EPYC).", "r²SCAN single point with independent-particle optics (28 atoms, 48 k-points, 215 bands, k·p interpolation between the k-points): 2.2 min on 4 vCPUs (AMD EPYC).", "r²SCAN single point with independent-particle optics (28 atoms, 48 k-points, 1 k-point for the optics, 62 empty bands): 34 s on 4 vCPUs (AMD EPYC).", "Together these used 18 vCPU-minutes."]}}